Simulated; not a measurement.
{"formula": "LiSbSiO5", "space_group": "C2/c", "property": "refractive index and optical absorption", "method": {"name": "r²SCAN by independent particles, moved to HSE06's gap, without excitons, local fields, phonons or spin–orbit coupling", "program": "dft", "known_error": "In our tests on 54 crystals with direct gaps over 1.2 eV, it missed the refractive index measured below the gap by 3% on average, while Abbe numbers were about a quarter too high, and absorption near the edge was often only half the measured."}, "notes": ["If p, d or f levels of Sb form a band edge, spin–orbit coupling mixes them, which can brighten a weak or forbidden transition, though not one that parity forbids, and can shrink the spread between polarisations.", "The remaining notes are on the crystal's structure and ground state.", "The gap in r²SCAN is typically 20 to 30% too narrow, by our tests."], "structure": {"cell": {"a": 7.279, "b": 8.019, "c": 7.258, "beta": 118.94}, "sites": [["Li", "4e", 0, 0.3199, 0.25], ["Sb", "4a", 0, 0, 0], ["Si", "4e", 0, 0.6474, 0.25], ["O", "4e", 0, 0.0846, 0.25], ["O", "8f", 0.0202, 0.2386, 0.5757], ["O", "8f", 0.1912, 0.4875, 0.8568]], "relaxed_in": "r²SCAN", "starting_structure": "a calculated one from the Alexandria database"}, "values": {"refractive_index_at_long_wavelengths": 1.69, "electronic_permittivity": 2.86, "refractive_index_at_589_nm": 1.71, "refractive_index_at_589_nm_by_polarisation": {"at 56° from a": 1.7, "at 28° from c": 1.7, "along b": 1.72}, "birefringence_at_long_wavelengths": 0.016, "birefringence_at_589_nm": 0.014, "abbe_number": 58, "onset_of_direct_absorption_at_1_per_μm_eV": 5.63, "onset_above_band_gap_eV": 0.8, "onset_of_direct_absorption_at_10_per_μm_eV": 6.46, "direct_absorption_at_589_nm_per_μm": 0, "efficiency_of_an_ideal_solar_cell_0.5_μm_thick_by_direct_absorption_percent": 0.0}, "ground_state": {"method": "r²SCAN", "program": "dft", "energy_above_hull_meV_per_atom": 2, "magnetic_order": "none"}, "notes_on_the_results": {"notes": ["Every transition is moved up by 1.09 eV, which makes the least direct gap 5.03 eV, as in HSE06. The band gap in HSE06 is 4.83 eV, and without phonons nothing is absorbed between the two.", "The transition across r²SCAN's least direct gap, at Γ, is forbidden or nearly so: its Kane energy 2|p|²/m is under 0.01 eV. The first transition at that point whose mean Kane energy is 1 eV or more lies 0.86 eV higher.", "Direct absorption that is under 1 per μm, but can still matter in a thick piece, begins at the least direct gap of 5.03 eV.", "Some polarisation reaches 1 per μm at 5.57 eV, and at 6.06 eV all of them do, a spread of 0.49 eV. The first polarisation lies nearly perpendicular to the bc plane and the last along b, 90° apart.", "Up to 12 eV, the mean ε₂, smoothed by 0.1 eV, has peaks of 1.2 at 7.4 eV and 4.0 at 11.6 eV.", "The onsets share the error of HSE06's gap. In our tests on crystals other than halides to which it gave 4 to 6 eV, HSE06 missed 14 measured band gaps by 0.4 eV on average, nearly always too narrow, and 28 edges of absorption by as much, either way."]}, "run_times": {"this_property": ["HSE06 single point with band energies (16 atoms, 45 k-points, bands at 5 k-points): 17 s on 16 vCPUs (Intel Xeon).", "r²SCAN single point with independent-particle optics (16 atoms, 100 k-points, 95 bands, k·p interpolation between the k-points): 65 s on 4 vCPUs (Intel Xeon).", "r²SCAN single point with independent-particle optics (16 atoms, 100 k-points, 1 k-point for the optics, 27 empty bands): 23 s on 4 vCPUs (Intel Xeon).", "Together these used 10 vCPU-minutes."]}}